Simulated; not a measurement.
{"formula": "Mg2AgSn", "space_group": "P4/mmm", "property": "electric field gradients and quadrupole couplings", "method": {"name": "r²SCAN", "program": "dft", "known_error": "In our tests on 74 crystals, 83 quadrupole couplings of various elements lay typically 10% from the measured ones, and within 25% four times in five, though small ones can be far off."}, "notes": ["The gradients are for atoms at rest. Vzz is the tensor's principal value of largest size. A coupling is the size of eQVzz/h, for the isotope's tabulated quadrupole moment Q (Stone, IAEA, INDC(NDS)-0833, 2021).", "Spin–orbit coupling is left out, which can move the gradients at and beside Sn. In our tests it moved some heavy elements' by next to nothing, and Bi's in Bi₂Se₃ by over half."], "caution": "Some of these results are doubtful; see the notes after them.", "structure": {"cell": {"a": 4.404, "c": 4.21}, "sites": [["Mg", "2e", 0, 0.5, 0.5], ["Ag", "1a", 0, 0, 0], ["Sn", "1c", 0.5, 0.5, 0]], "relaxed_in": "r²SCAN", "starting_structure": "a calculated one from the Alexandria database"}, "values": {"sites": {"Mg": {"Vzz_1e21_V_per_m2": -0.17, "asymmetry": 0.35, "Vzz_axis": "at right angles to c", "isotope": "25Mg", "quadrupole_coupling_size_MHz": 0.8, "highest_NQR_line_MHz": 0.235}, "Ag": {"Vzz_1e21_V_per_m2": 1.43, "asymmetry": 0.0}, "Sn": {"Vzz_1e21_V_per_m2": -9.67, "asymmetry": 0.0}}}, "ground_state": {"method": "r²SCAN", "program": "dft", "energy_above_hull_meV_per_atom": 71, "magnetic_order": "none"}, "notes_on_the_results": {"notes": ["At Mg, a coarser mesh of k-points changes the gradient by 12%.", "At Ag and Sn, a coarser mesh of k-points may change the gradient by up to a quarter, or by 0.04 × 10²¹ V/m² where it is small."]}, "run_times": {"this_property": ["r²SCAN single point with electric field gradients (4 atoms, 12,274 k-points): 9 s on 16 vCPUs (AMD EPYC).", "r²SCAN single point with electric field gradients (4 atoms, 4,732 k-points): 37 s on 4 vCPUs (Intel Xeon).", "Together these used 4.9 vCPU-minutes."]}}